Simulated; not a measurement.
{"formula": "TlPbLaBr6", "space_group": "P-31c", "property": "Bader charges", "method": {"name": "r²SCAN+rVV10, with Bader's analysis of the density", "program": "our DFT code", "known_error": "In our tests on over 100 crystals, our DFT code's and VASP's mean charges of an element differed by 0.01 e in the median, and by about 0.3 e at most, in perchlorates, where our DFT code's match a calculation with all the electrons."}, "notes": ["A Bader charge is not an oxidation state: in a salt it's usually smaller, and in an alloy it also counts how the atoms share the space.", "Our own script averages the atoms' charges, and gives any maximum of the density on a bond between two like atoms of a non-metal or metalloid to those atoms.", "The values leave out spin–orbit coupling.", "The remaining notes are on the crystal's structure and ground state.", "Without spin–orbit coupling, the gap in r²SCAN+rVV10 of a halide of Tl or Pb is typically about 10% too narrow.", "With spin–orbit coupling a gap in r²SCAN+rVV10 is usually too narrow, so it needn't be nearer the real one than the gap without."], "values": {"mean_charges_e": {"Tl": 0.73, "Pb": 1.21, "La": 2.01, "Br": -0.66}, "mean_basin_volumes_Å3": {"Tl": 33.4, "Pb": 25.3, "La": 21.9, "Br": 42.9}}, "structure": {"cell": {"a": 7.723, "c": 13.459}, "sites": [["Tl", "2b", 0, 0, 0], ["Pb", "2c", "1/3", "2/3", 0.25], ["La", "2d", "2/3", "1/3", 0.25], ["Br", "12i", 0.0072, 0.367, 0.6255]], "relaxed_in": "r²SCAN+rVV10", "starting_structure": "a calculated one from the Alexandria database"}, "ground_state": {"method": "r²SCAN+rVV10", "program": "our DFT code", "energy_above_hull_meV_per_atom": 80, "magnetic_order": "none"}, "notes_on_the_results": {"notes": ["The basins leave out 3% of the cell, where the density is under 0.001 electrons per bohr³."]}, "run_times": {"this_property": ["Our DFT code, r²SCAN+rVV10 single point with Bader charges (18 atoms, 75 k-points): 25 s on 16 vCPUs (Intel Xeon)."]}}